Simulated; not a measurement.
{"formula": "CsGdHgS3", "space_group": "Cmcm", "property": "relaxed structure and formation energy", "method": {"name": "r²SCAN+rVV10", "program": "dft"}, "notes": ["A learned potential took the relaxation's first steps, and DFT finished it. No distortion of lower symmetry was looked for, except any that an order of spins or orbitals brings, so the crystal may be unstable against one.", "The values with spin–orbit coupling rest on a further run, with no atom moved and the spins started along c. All the others leave it out.", "The hull is built from a list of measured and predicted phases of these elements, in the same method. Most of those were relaxed by a learned potential and then loosely by DFT, which in a few left the potential's cell as it was.", "A label such as S1 counts that element's sites, in the structure's order.", "Our list of phases has no other structure of this formula, so none was compared.", "Its gap is called direct or indirect in the zone of the magnetic cell, which is twice as large as the crystal's primitive cell and folds its bands.", "The gap in r²SCAN+rVV10 is typically 20 to 30% too narrow, by our tests.", "r²SCAN+rVV10 can choose the wrong magnetic order, or give one to a crystal that really has none."], "structure": {"cell": {"a": 4.145, "b": 15.344, "c": 10.726}, "sites": [["Cs", "4c", 0, 0.2629, 0.25], ["Gd", "4a", 0, 0, 0], ["Hg", "4c", 0, 0.5533, 0.25], ["S", "4c", 0, 0.9454, 0.25], ["S", "8f", 0, 0.3799, 0.541]], "relaxed_in": "r²SCAN+rVV10", "before_relaxation": {"source": "a calculated one, made by putting other elements into a structure from the Materials Project or the Crystallography Open Database and relaxing it with the learned potential PET-OMat", "space_group": "Cmcm", "cell": {"a": 4.218, "b": 15.84, "c": 10.863}, "sites": [["Cs", "4c", 0, 0.2665, 0.25], ["Gd", "4a", 0, 0, 0], ["Hg", "4c", 0, 0.5537, 0.25], ["S", "4c", 0, 0.948, 0.25], ["S", "8f", 0, 0.3844, 0.5399]]}}, "values": {"formation_energy_eV_per_atom": -1.514, "energy_above_hull_meV_per_atom": 1, "cohesive_energy_eV_per_atom": 4.02, "band_gap_eV": 2.4, "gap_is_direct": true, "least_direct_gap_eV": 2.4, "density_g_per_cm3": 5.71, "volume_Å3_per_atom": 28.42, "magnetic_order": "antiferromagnetic", "kind_of_order_is_decided_in_this_method": true, "net_moment_μB_per_formula_unit": 0.0, "formation_energy_with_spin_orbit_eV_per_atom": -1.522, "band_gap_with_spin_orbit_eV": 2.38, "dimensions_of_bonding": 3, "is_polar": false, "nearest_neighbours_Å": {"Hg–S": 2.47, "Gd–S": 2.81, "Cs–S": 3.48}, "neighbours": {"Cs": "8 S (2 at 3.48, 2 at 3.60 and 4 at 3.76 Å)", "Gd": "6 S at 2.81 Å [GdS₆ octahedron, angles 85 to 95°]", "Hg": "4 S (2 at 2.47 and 2 at 2.65 Å) [HgS₄ tetrahedron, angles 103 to 131°]", "S1": "2 Hg at 2.65 Å, 2 Gd at 2.81 Å and 2 Cs at 3.48 Å", "S2": "1 Hg at 2.47 Å, 2 Gd at 2.81 Å and 3 Cs (1 at 3.60 and 2 at 3.76 Å)"}, "shortest_distances_of_other_pairs_Å": {"Gd–Hg": 3.49, "Cs–Hg": 3.83}, "lowest_mixture_of_other_formulas": [{"formula": "Cs2Hg3S4", "space_group": "Ibam", "share_of_atoms": 0.5, "formation_energy_eV_per_atom": -0.75, "structure_is_from": "the Materials Project"}, {"formula": "Gd2S3", "space_group": "Pnma", "share_of_atoms": 0.278, "formation_energy_eV_per_atom": -2.392, "structure_is_from": "the Materials Project"}, {"formula": "CsGdS2", "space_group": "R-3m", "share_of_atoms": 0.222, "formation_energy_eV_per_atom": -2.136, "structure_is_from": "the Materials Project"}], "energy_above_that_mixture_meV_per_atom": 1}, "notes_on_the_results": {"notes": ["Through its 6 S, Gd shares edges with 2 Gd and 4 Hg, and corners with 2 Gd (Gd–S–Gd 145°). Through its 4 S, Hg shares edges with 4 Gd, and corners with 2 Hg (Hg–S–Hg 103°). That count leaves out Cs.", "The formation energy is relative to bcc Cs, ferromagnetic hcp Gd, solid Hg and orthorhombic S₈.", "The relaxed crystal is itself among the listed phases, one from OQMD."], "on_the_method": {"known_error": "On compounds with a large volume per atom in our tests, it missed measured formation enthalpies by 0.06 eV per atom and volumes by 1.7% on average. Its competing phases and elements may have used any of our builds. Put on one zero, their energies agreed within 0.13 meV per atom in nine of ten, but about one magnetic run in fifty ended in another state."}}, "run_times": {"relaxation_and_ground_state": ["r²SCAN+rVV10 single point, 9 runs (spin-polarised): from 13 s (12 atoms, 24 k-points, light settings) to 37 s (24 atoms, 12 k-points, light settings) on 4 vCPUs (Intel Xeon), summing to 3.7 min.", "r²SCAN+rVV10 single point, 6 runs (spin-polarised): from 7 s (12 atoms, 120 k-points) to 45 s (24 atoms, 72 k-points) on 16 vCPUs, summing to 2.1 min.", "r²SCAN+rVV10 relaxation (12 atoms, 48 k-points, spin-polarised, 6 steps): 12 s on 16 vCPUs (AMD EPYC).", "r²SCAN+rVV10 single point with band energies, 3 runs (24 atoms, spin-polarised): from 10 s (8 k-points, bands at 13 k-points) to 91 s (72 k-points, bands at 68 k-points) on 16 vCPUs, summing to 2.0 min.", "r²SCAN+rVV10+SOC single point with band energies (24 atoms, 8 k-points, bands at 13 k-points): 30 s on 16 vCPUs (AMD EPYC).", "Together these used 92 vCPU-minutes."]}}